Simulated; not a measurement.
{"formula": "Ca6Pd2In", "space_group": "Immm", "property": "orbital make-up of the electronic states", "method": {"name": "r²SCAN, with Löwdin's projections of the states", "program": "our DFT code", "known_error": "In our tests on 61 crystals, our DFT code and VASP agreed within 0.05 eV on a centre and 1 point on a share nine times in ten, but another choice of orbitals often changes a share by 10 to 60% of itself, and typically moves a centre by 0.1 eV, or by 0.3 for an early metal's d and 0.7 for a metal's p."}, "notes": ["Our DFT code projects the states on free atoms' orbitals, made orthogonal by Löwdin's method, and our own script averages over energy, so counts and shares are approximate.", "A shell's centre is the mean energy of the middle 80% of its filled states, over all its element's atoms, and its marks are the means around their 10% and 90% points. Its count includes its share of the bonds, so a formally empty shell has one too.", "Energies are from the Fermi level, and states are counted down to −12 eV, or −17 for In 5s and In 5p. A shell may have gaps between its marks, so its centre is a mean and needn't be a level. Weight in a distant band can pull a mark far out, and the centre too.", "Densities of states are of both spins, and are converged to about 5%, except beside narrow peaks and in dips. Those at the Fermi level are averaged over about 0.1 eV, so beside a steep edge they take in its tail.", "The rest of the states lies in shells that aren't named, such as most elements' outer s, or in no orbital, as between the atoms. Most metals' empty p shells aren't projected on, so their neighbours' counts and shares take in part of that weight.", "The empty d shell of Ca is projected on for the shares, and not for the counts.", "The d shell of Ca is wide enough to take in part of the neighbours' states, so its weight at the Fermi level can be too high.", "These states are calculated without spin–orbit coupling, which would split In 5p."], "caution": "The crystal's structure or ground state is in some doubt; see the notes after the results.", "structure": {"cell": {"a": 9.689, "b": 9.891, "c": 11.058}, "sites": [["Ca", "8l", 0, 0.3066, 0.2423], ["Ca", "8m", 0.1843, 0, 0.1619], ["Ca", "8n", 0.2916, 0.3214, 0], ["Pd", "4g", 0, 0.1835, 0], ["Pd", "4i", 0, 0, 0.3715], ["In", "2b", 0, 0.5, 0.5], ["In", "2d", 0.5, 0, 0.5]], "relaxed_in": "r²SCAN", "starting_structure": "a calculated one from the Alexandria database"}, "values": {"filled_shells": {"Pd 4d": {"electrons_per_atom": 9.7, "centre_eV": -2.97, "lower_mark_eV": -3.4, "upper_mark_eV": -2.4}, "In 5s": {"electrons_per_atom": 1.7, "centre_eV": -5.18, "lower_mark_eV": -6.0, "upper_mark_eV": -2.0}, "In 5p": {"electrons_per_atom": 3.5, "centre_eV": -1.23, "lower_mark_eV": -3.0, "upper_mark_eV": -0.3}}, "states_at_the_fermi_level_per_eV_per_atom": 0.59, "mean_states_per_eV_per_atom_in_ranges_from_the_fermi_level": {"−1.5 to 0 eV": 0.53, "−0.3 to 0 eV": 0.61, "0 to 0.3 eV": 0.55, "0 to 1.5 eV": 0.77}, "shares_at_the_fermi_level_percent": {"Ca 3d": 51, "In 5p": 14, "Pd 4d": 4, "In 5s": 1, "the rest": 30}, "states_at_the_fermi_level_per_eV_per_atom_of_its_element": {"Ca 3d": 0.46, "Pd 4d": 0.094, "In 5s": 0.028, "In 5p": 0.76}}, "ground_state": {"method": "r²SCAN", "program": "our DFT code", "energy_above_hull_meV_per_atom": 33, "magnetic_order": "ferromagnetic"}, "notes_on_the_results": {"notes": ["Within 1.5 eV of the Fermi level the density of states, per eV and atom and averaged over about 0.1 eV, is highest (1.24) at +1.25 eV. Within 1.5 eV of the Fermi level it is lowest (0.43) at −1.10 eV.", "The remaining notes are on the crystal's structure and ground state.", "DFT often gives a metal weak moments that the real one lacks, so this one's may not be real."]}, "run_times": {"this_property": ["Our DFT code, r²SCAN single point with density of states, 4 runs (18 atoms, 5×5×5 k-mesh, 10×10×10 k-mesh for the density of states, spin-polarised): 3.2 to 6.5 min each on 16 vCPUs, summing to 19 min.", "Of these, the runs added for the analysis of the shells (methods run: r²SCAN) used 3.2 vCPU-hours.", "Of these, the runs added for the analysis of the Fermi level (methods run: r²SCAN) used 1.8 vCPU-hours.", "A calculation may also rest on runs that weren't added for it."]}}